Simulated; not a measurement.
{"formula": "ZrO2", "space_group": "P2_1/c", "property": "relaxed structure and ground state", "method": {"name": "vdW-DF3-opt2", "program": "VASP 6.6.1", "in_general": "The crystal is relaxed with density functional theory in VASP, a plane-wave PAW code, using vdW-DF3-opt2, a nonlocal van der Waals functional, with spin. DFT starts from a learned potential's guess (PET-MAD or PET-OMat) where that lies near the starting structure, and from the starting structure too where the guess goes far. A few collinear magnetic orders are tried wherever a moment survives, and the relaxation keeps the starting symmetry unless such an order lowers it. All this is at 0 K, for perfectly ordered crystals, without zero-point energy, spin–orbit coupling or a Hubbard U. VASP gives the energies, forces and stresses, and our own optimiser moves the atoms and the cell, with the stress corrected for the finite cutoff."}, "values": {"volume_Å3_per_atom": 11.76, "density_g_per_cm3": 5.8, "formation_energy_eV_per_atom": -3.674, "band_gap_eV": 3.6, "least_direct_gap_eV": 3.65, "magnetic_order": "none"}, "structure": {"cell": {"a": 5.143, "b": 5.24, "c": 5.309, "beta": 99.32}, "sites": [["Zr", "4e", 0.223, 0.0422, 0.2905], ["O", "4e", 0.0524, 0.7417, 0.5196], ["O", "4e", 0.4271, 0.159, 0.6627]], "relaxed_in": "vdW-DF3-opt2", "starting_structure": "a measured one from the Crystallography Open Database", "before_relaxation": {"space_group": "P2_1/c", "cell": {"a": 5.148, "b": 5.21, "c": 5.316, "beta": 99.21}, "sites": [["Zr", "4e", 0.2247, 0.0399, 0.2909], ["O", "4e", 0.051, 0.7401, 0.522], ["O", "4e", 0.432, 0.171, 0.658]]}}, "measured": ["Measured at 298 K: a = 5.148 Å, b = 5.210 Å, c = 5.316 Å and β = 99.21° (Suzuki-Muresan et al., Journal of Applied Crystallography, 2010; COD 2300296). The relaxed volume is 0.3% larger. In the measured cell, the relaxed fractional coordinates put every atom within 0.08 Å of its measured place."], "notes_on_the_results": {"notes": ["Relaxed ZrO₂: space group P2_1/c, 12 atoms in the primitive cell, 11.76 Å³ per atom, 5.80 g/cm³", "Neighbours: Zr has 7 O at 2.06 to 2.25 Å. O1 has 4 Zr (1 at 2.15, 1 at 2.18 and 2 at 2.25 Å). O2 has 3 Zr (1 at 2.06, 1 at 2.07 and 1 at 2.17 Å). The shortest Zr–Zr distance is 3.35 Å.", "Formation energy: −3.674 eV per atom, from hcp Zr (space group P6_3/mmc) and O₂ molecules.", "Magnetism: no moments survive from a start with parallel spins.", "Band gap (vdW-DF3-opt2): 3.60 eV, indirect, from Γ to the zone-boundary point k = (0.5, 0, 0). The least direct gap is 3.65 eV, at a point near k = (0.45, 0, 0.14). Here k is in the reciprocal axes of the conventional cell."]}, "run_times": {"this_calculation": ["VASP, vdW-DF3-opt2 single point, 2 runs (12 atoms): 56 s (144 k-points) and 70 s (36 k-points, spin-polarised, light settings) on 16 vCPUs (AMD EPYC).", "The learned potential PET-OMat, finite-difference Hessian to precondition DFT's relaxation (12 atoms): 14 s on 4 vCPUs (AMD EPYC).", "VASP, vdW-DF3-opt2 relaxation (12 atoms, 36 k-points, 4 steps): 62 s on 16 vCPUs (AMD EPYC).", "VASP, vdW-DF3-opt2 single point with band energies (12 atoms, 72 k-points, bands at 189 k-points): 76 s on 16 vCPUs (AMD EPYC).", "Together these used 71 vCPU-minutes."]}}